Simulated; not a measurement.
{"series": "Co(0001) | 4 atomic planes of Ti(0001) | another conductor", "what_changes": "that conductor, and with it the match of the lattices", "about": "These values are gathered from the members' own records, and the series may have further members that aren't given here. A pair of members is compared in the methods that have both. The methods disagree on it if two put it in opposite orders, each by more than any stated margin, and it's otherwise too close to tell if one is within that margin. Signs are counted likewise. A percentage is null where the mean size is within the margin. Agreement between methods doesn't show that they're right.", "quantities": [{"quantity": "the specific resistance at 300 K, in fΩ m²", "methods_and_checks": ["Landauer transmission at zero bias between perfect leads, by plane-wave DFT, with every method on one structure. The value is 1/G − (1/G₁ + 1/G₂)/2, where G₁ and G₂ are the ballistic conductances of the two leads alone. In a magnet each spin's resistance is found alone, and the two are combined in parallel. This method missed its lab check. On sharp joins of 27 pairs of elemental metals, the main method differed from the resistances measured in cold, mostly sputtered multilayers by a factor of 1.8 on average, with 16 too high, and several off by over threefold. A magnet counted by a quarter of the sum of its two spins' resistances. Without the 4 pairs that mix most in those samples the mean factor was 1.6. Where two pairs' measurements differ by over 75%, it ordered them rightly 83% of the time. Through a layer of h-BN it was many orders of magnitude under the one measurement, whose transferred sheet may not have been in clean contact. We found no usable measurement for a conducting liner, a residue or a compound's join."], "members": [{"member": "Cu(111)"}, {"member": "Co(0001)"}]}, {"quantity": "the work of adhesion (the least, where several interfaces were parted), in J/m²", "methods_and_checks": ["Plane-wave DFT, at 0 K, with the other methods as single points. Works of adhesion missed our lab check, on 12 similar pairs, nearly all with Cu. Clean cells at 0 K differed from the measurements, most of which were made hot, by 99% of their size on average (10 too high)."], "members": [{"member": "Cu(111)"}, {"member": "Co(0001)"}]}]}